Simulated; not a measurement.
{"formula": "Hf3Mn2Co", "space_group": "Pmmm", "property": "orbital make-up of the electronic states", "method": {"name": "r²SCAN, with Löwdin's projections of the states", "program": "our DFT code", "known_error": "In our tests on 61 crystals, our DFT code and VASP agreed within 0.05 eV on a centre and 1 point on a share nine times in ten, but another choice of orbitals often changes a share by 10 to 60% of itself, and typically moves a centre by 0.1 eV, or by 0.3 for an early metal's d and 0.7 for a metal's p."}, "notes": ["Our DFT code projects the states on free atoms' orbitals, made orthogonal by Löwdin's method, and our own script averages over energy, so counts and shares are approximate.", "A shell's centre is the mean energy of the middle 80% of its filled states, over all its element's atoms, and its marks are the means around their 10% and 90% points. Its count includes its share of the bonds, so a formally empty shell has one too.", "Energies are from the Fermi level, and states are counted down to −12 eV, or −17 for Hf 5d. A shell may have gaps between its marks, so its centre is a mean and needn't be a level. Weight in a distant band can pull a mark far out, and the centre too.", "Densities of states are of both spins, and are converged to about 5%, except beside narrow peaks and in dips. Those at the Fermi level are averaged over about 0.1 eV, so beside a steep edge they take in its tail.", "The rest of the states lies in shells that aren't named, such as most elements' outer s, or in no orbital, as between the atoms. Most metals' empty p shells aren't projected on, so their neighbours' counts and shares take in part of that weight.", "These states are calculated without spin–orbit coupling, which would split Hf 5d.", "The remaining notes are on the crystal's structure and ground state.", "r²SCAN puts the magnetic metals Cr, Fe and Co too low in energy beside many of their compounds, so one that has been made can seem unstable, most of all where that element is among its competing phases.", "r²SCAN can give a metal moments that are too large, or that the real one lacks, and can choose the wrong order."], "structure": {"cell": {"a": 3.186, "b": 6.399, "c": 9.528}, "sites": [["Hf", "2m", 0, 0.2321, 0], ["Hf", "4u", 0, 0.2459, 0.3331], ["Mn", "2s", 0.5, 0, 0.1731], ["Mn", "2t", 0.5, 0.5, 0.1531], ["Co", "1d", 0.5, 0, 0.5], ["Co", "1h", 0.5, 0.5, 0.5]], "relaxed_in": "r²SCAN", "starting_structure": "a calculated one from the Alexandria database"}, "values": {"filled_shells": {"Hf 5d": {"electrons_per_atom": 3.2, "centre_eV": -2.26, "lower_mark_eV": -4.1, "upper_mark_eV": -0.7}, "Mn 3d": {"electrons_per_atom": 5.9, "centre_eV": -1.83, "lower_mark_eV": -3.5, "upper_mark_eV": -0.6}, "Co 3d": {"electrons_per_atom": 7.8, "centre_eV": -2.33, "lower_mark_eV": -3.7, "upper_mark_eV": -1.2}}, "states_at_the_fermi_level_per_eV_per_atom": 0.61, "mean_states_per_eV_per_atom_in_ranges_from_the_fermi_level": {"−1.5 to 0 eV": 1.2, "−0.3 to 0 eV": 0.63, "0 to 0.3 eV": 0.64, "0 to 1.5 eV": 0.75}, "shares_at_the_fermi_level_percent": {"Hf 5d": 38, "Mn 3d": 35, "Co 3d": 8, "the rest": 19}, "states_at_the_fermi_level_per_eV_per_atom_of_its_element": {"Hf 5d": 0.46, "Mn 3d": 0.64, "Co 3d": 0.29}}, "ground_state": {"method": "r²SCAN", "program": "our DFT code", "energy_above_hull_meV_per_atom": 96, "magnetic_order": "ferrimagnetic"}, "notes_on_the_results": {"notes": ["Within 1.5 eV of the Fermi level the density of states, per eV and atom and averaged over about 0.1 eV, is highest (1.84) at the lower end of that range. Within 1.5 eV of the Fermi level it is lowest (0.55) at +1.05 eV.", "The remaining notes are on the crystal's structure and ground state.", "The crystal's relaxation began in space group P4/mmm with 6 atoms in the primitive cell, and didn't keep that symmetry."]}, "run_times": {"this_property": ["Our DFT code, r²SCAN single point with density of states (12 atoms, 264 k-points, 1,617-point k-mesh for the density of states, spin-polarised): 2.5 min on 16 vCPUs (AMD EPYC)."]}}